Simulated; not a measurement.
{"series": "CH3N(CH2)NH2* → CH2N(CH2)NH2* + H*, on the clean faces of conductors", "what_changes": "the face", "about": "These values are gathered from the members' own records, and the series may have further members that aren't given here. A pair of members is compared in the methods that have both. The methods disagree on it if two put it in opposite orders, each by more than any stated margin, and it's otherwise too close to tell if one is within that margin. Signs are counted likewise. A percentage is null where the mean size is within the margin. Agreement between methods doesn't show that they're right.", "quantities": [{"quantity": "the reaction's energy, in eV", "methods_and_checks": ["Plane-wave PAW DFT. rev-vdW-DF2 made the structures and vibrations, from starts that learned potentials proposed, and r²SCAN+rVV10, optB88-vdW and RPBE are single points on those structures. optB88-vdW is close kin to rev-vdW-DF2, so their agreement shows little, and RPBE has no dispersion, so it binds large fragments too weakly. A star marks what is adsorbed. Each fragment is alone in its cell on a clean face, where a film that grows is crowded and rough. Energies are electronic, with no zero-point energy unless they say so. Against 9 binding energies of H, O and small molecules on Ru, Rh and Ir, derived from measurements, the mean absolute error was 0.33 eV (29% of the mean size) in rev-vdW-DF2, 0.49 (43%) in r²SCAN+rVV10, 0.33 (29%) in optB88-vdW and 0.29 (25%) in RPBE. In rev-vdW-DF2, all of them were too strong. RPBE's error is mostly that of NH₃ and two alkanes, which it binds too weakly or not at all. In rev-vdW-DF2, 7 differences between them of over 0.2 eV (0.61 on average) were 25% off, and 100% had the right sign. So rev-vdW-DF2 missed our pass mark (0.2 eV and 25%, with differences under 50% off and 85% right in sign). Trends between faces are barely tested. No measured case had a halogen, a precursor or a large ligand, or was on Mo or a compound."], "members": [{"member": "Cu(111)", "rev-vdW-DF2": 0.47, "r²SCAN+rVV10": 0.44, "optB88-vdW": 0.51, "RPBE": 0.54}, {"member": "Ir(111)", "rev-vdW-DF2": -0.21, "r²SCAN+rVV10": -0.26, "optB88-vdW": -0.2, "RPBE": -0.16}], "agreement": {"margin": 0.05, "all methods but RPBE": {"on_each_member's_sign": {"agree": 2, "disagree": 0}, "on_each_pair's_order": {"agree": 1, "disagree": 0}}, "all methods": {"on_each_member's_sign": {"agree": 2, "disagree": 0}, "on_each_pair's_order": {"agree": 1, "disagree": 0}}, "r²SCAN+rVV10 against rev-vdW-DF2": {"on_each_member's_sign": {"agree": 2, "disagree": 0}, "on_each_pair's_order": {"agree": 1, "disagree": 0}, "mean_difference": -0.04, "mean_absolute_difference_as_percent_of_the_mean_size": 11.8, "mean_absolute_difference_in_changes_between_members_as_percent_of_their_mean_size": 2.9}, "optB88-vdW against rev-vdW-DF2": {"on_each_member's_sign": {"agree": 2, "disagree": 0}, "on_each_pair's_order": {"agree": 1, "disagree": 0}, "mean_difference": 0.025, "mean_absolute_difference_as_percent_of_the_mean_size": 7.4, "mean_absolute_difference_in_changes_between_members_as_percent_of_their_mean_size": 4.4}, "RPBE against rev-vdW-DF2": {"on_each_member's_sign": {"agree": 2, "disagree": 0}, "on_each_pair's_order": {"agree": 1, "disagree": 0}, "mean_difference": 0.06, "mean_absolute_difference_as_percent_of_the_mean_size": 17.6, "mean_absolute_difference_in_changes_between_members_as_percent_of_their_mean_size": 2.9}}}, {"quantity": "the barrier, as the rise from the reactants to the highest of them, the top and the products, in eV", "methods_and_checks": ["Plane-wave PAW DFT. rev-vdW-DF2 made the structures and vibrations, from starts that learned potentials proposed, and r²SCAN+rVV10, optB88-vdW and RPBE are single points on those structures. optB88-vdW is close kin to rev-vdW-DF2, so their agreement shows little, and RPBE has no dispersion, so it binds large fragments too weakly. A star marks what is adsorbed. Each fragment is alone in its cell on a clean face, where a film that grows is crowded and rough. Energies are electronic, with no zero-point energy unless they say so. Against 15 barriers of small molecules on Ru, Rh, Ir and NiAl, derived from measurements (three are those of functionals that match molecular beams, one of them RPBE), the mean absolute error was 0.41 eV (46% of the mean size) in rev-vdW-DF2, 0.50 (55%) in r²SCAN+rVV10, 0.35 (39%) in optB88-vdW and 0.16 (18%) in RPBE. On average rev-vdW-DF2 put the 7 from the gas 0.56 eV (77%) too low, the 5 splittings on the surface 0.29 eV (31%) too low and the 3 recombinations 0.28 eV (22%) too high. In rev-vdW-DF2, 29 differences between them of over 0.2 eV (0.87 on average) were 58% off, and 86% had the right sign. So rev-vdW-DF2 missed our pass mark (0.2 eV and 25%, with differences under 50% off and 85% right in sign). RPBE met it. Trends between faces are barely tested. No measured case had a halogen, a precursor or a large ligand, or was on Mo or a silicide."], "members": [{"member": "Cu(111)", "rev-vdW-DF2": 0.99, "r²SCAN+rVV10": 1.15, "optB88-vdW": 1.0, "RPBE": 0.81}, {"member": "Ir(111)", "rev-vdW-DF2": 0.75, "r²SCAN+rVV10": 0.74, "optB88-vdW": 0.8, "RPBE": 0.78}], "agreement": {"margin": 0.05, "all methods but RPBE": {"on_each_member's_sign": {"agree": 2, "disagree": 0}, "on_each_pair's_order": {"agree": 1, "disagree": 0}}, "all methods": {"on_each_member's_sign": {"agree": 2, "disagree": 0}, "on_each_pair's_order": {"agree": 0, "disagree": 0, "too_close_to_tell": 1}}, "r²SCAN+rVV10 against rev-vdW-DF2": {"on_each_member's_sign": {"agree": 2, "disagree": 0}, "on_each_pair's_order": {"agree": 1, "disagree": 0}, "mean_difference": 0.075, "mean_absolute_difference_as_percent_of_the_mean_size": 9.8, "mean_absolute_difference_in_changes_between_members_as_percent_of_their_mean_size": 70.8}, "optB88-vdW against rev-vdW-DF2": {"on_each_member's_sign": {"agree": 2, "disagree": 0}, "on_each_pair's_order": {"agree": 1, "disagree": 0}, "mean_difference": 0.03, "mean_absolute_difference_as_percent_of_the_mean_size": 3.4, "mean_absolute_difference_in_changes_between_members_as_percent_of_their_mean_size": 16.7}, "RPBE against rev-vdW-DF2": {"on_each_member's_sign": {"agree": 2, "disagree": 0}, "on_each_pair's_order": {"agree": 0, "disagree": 0, "too_close_to_tell": 1}, "mean_difference": -0.075, "mean_absolute_difference_as_percent_of_the_mean_size": 12.1, "mean_absolute_difference_in_changes_between_members_as_percent_of_their_mean_size": 87.5}}}]}